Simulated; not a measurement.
{"formula": "Al2SbAs", "space_group": "P-4m2", "property": "core-level binding energy in X-ray photoemission", "of": {"line": "Al 2p3/2"}, "method": {"name": "HSE06 without the valence electrons' spin–orbit coupling, with a core electron taken out of one atom in a supercell of 32 atoms, and the valence electrons relaxed (ΔSCF)", "program": "dft", "known_error": "In our tests without moments, this calculation in HSE06 missed 25 measured lines of B to Ti by 0.45 eV on average, mostly on the low side."}, "notes": ["The hole leaves the supercell charged. The DFT code adds 0.24 eV for its periodic images, with the electrons' permittivity of 9.3 to 9.5 that it gives in r²SCAN.", "Counted from the valence band's top, an energy tells as much of that top as of the atom's charge, and a spectrum that is counted from the Fermi level would lie higher.", "If the valence band's top is mainly of the p states of Sb, spin–orbit coupling would raise it, and the energy with it, by tenths of an eV.", "The energies are the calculation's own, with no measured line to set their scale. In the supercell, the DFT code's search for a lower state of the electrons was off. Satellites, vibrations and surfaces are left out.", "The remaining notes are on the crystal's structure and ground state.", "Without spin–orbit coupling, a narrow gap in r²SCAN+rVV10 of a compound of Sb, Te, Hg or Tl can be too wide as well as too narrow.", "With spin–orbit coupling a gap in r²SCAN+rVV10 is usually too narrow, so it needn't be nearer the real one than the gap without."], "structure": {"cell": {"a": 4.177, "c": 5.92}, "sites": [["Al", "2g", 0, 0.5, 0.2692], ["Sb", "1a", 0, 0, 0], ["As", "1c", 0.5, 0.5, 0.5]], "relaxed_in": "r²SCAN+rVV10", "starting_structure": "an ordered model of a disordered alloy, made by putting other elements into a structure from the Materials Project or the Crystallography Open Database and relaxing it with the learned potential PET-OMat"}, "values": {"binding_energy_from_the_valence_band_top_eV": 72.94, "counted_from": "the valence band's top"}, "ground_state": {"method": "r²SCAN+rVV10", "program": "dft", "energy_above_hull_meV_per_atom": 37, "magnetic_order": "none"}, "notes_on_the_results": {"notes": ["The same calculation in plain r²SCAN gives 74.64 eV. Part of that difference is the core's own, and alike in all of the element's crystals."]}, "run_times": {"this_property": ["HSE06 single point (4 atoms, 64 k-points): 8 s on 16 vCPUs (AMD EPYC).", "r²SCAN DFPT permittivity and Born charges with their ground state (4 atoms, 294 k-points, 2,025-point k-mesh for the density and further k-points of its own for the field's response): 77 s on 4 vCPUs (AMD EPYC).", "pydefect, image-charge correction: 3 s on 4 vCPUs (AMD EPYC).", "HSE06 ΔSCF core-level binding energy from a ground state and a spin-polarised core-hole run (32 atoms, 2×2×2 k-mesh): 4.6 min on 32 vCPUs (AMD EPYC).", "r²SCAN+rVV10 single point (4 atoms, 64 k-points): 5 s on 4 vCPUs (AMD EPYC).", "r²SCAN single point (4 atoms, 64 k-points): 5 s on 4 vCPUs (AMD EPYC).", "r²SCAN ΔSCF core-level binding energy from a ground state and a spin-polarised core-hole run (32 atoms, 2×2×2 k-mesh): 25 s on 16 vCPUs (AMD EPYC).", "Together these used 2.7 vCPU-hours."]}}